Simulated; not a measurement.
{"formula": "NiTa2O6", "space_group": "Pbcn", "property": "magnetic ground state among collinear orders", "method": {"name": "r²SCAN+U (U = 2.4 eV on Ni)", "program": "dft", "known_error": "On oxides and halides with a U in our tests, it told rightly whether a magnet has a net moment or is an antiferromagnet in 158 of 184, missed measured ordered moments by 0.3 μB on average, and gave an order to 10 of 11 that really have none. Its competing phases and elements may have used any of our builds. Put on one zero, their energies agreed within 0.13 meV per atom in nine of ten, but about one magnetic run in fifty ended in another state."}, "notes": ["The moments are spins alone, and a site's is that within a sphere whose radius is about 0.4 of its atom's shortest bond.", "A label such as O1 counts that element's sites, in the structure's order.", "The values with spin–orbit coupling rest on a further run, with no atom moved and the spins started along c. All the others leave it out.", "In our tests on oxides of divalent Mn or Ni, the gap in r²SCAN with a U was mostly too narrow, by up to 1.8 eV."], "caution": "Some of these results are doubtful; see the notes after them.", "structure": {"cell": {"a": 14.073, "b": 5.7, "c": 5.033}, "sites": [["Ni", "4c", 0, 0.1522, 0.25], ["Ta", "8d", 0.1591, 0.3227, 0.7529], ["O", "8d", 0.0788, 0.1151, 0.9106], ["O", "8d", 0.0951, 0.394, 0.4236], ["O", "8d", 0.2441, 0.3755, 0.0789]], "relaxed_in": "r²SCAN+U (U = 2.4 eV on Ni)", "starting_structure": "a guess, made by putting other elements into a known structure and scaling its cell"}, "values": {"magnetic_order": "ferromagnetic", "kind_of_order_is_decided_in_this_method": false, "net_moment_μB_per_formula_unit": 2.0, "magnetisation_T": 0.23, "site_moments_μB": {"Ni": 1.71, "O1": 0.05}, "with_spin_orbit": {"sizes_of_spin_moments_μB": {"Ni": 1.71}, "net_spin_moment_μB_per_formula_unit": 2.0}, "without_it_on_the_same_k_points": {"sizes_of_spin_moments_μB": {"Ni": 1.71}, "net_spin_moment_μB_per_formula_unit": 2.0}, "list_of_orders": [{"order": "spins opposed in none of the Ni–Ni pairs at 3.06 Å, all at 4.70 Å, none at 5.03 Å and half at 7.56 Å", "energy_meV_per_magnetic_atom": -0.1}, {"order": "spins opposed in none of the Ni–Ni pairs at 3.06 Å, none at 4.70 Å, none at 5.03 Å and all at 7.56 Å", "energy_meV_per_magnetic_atom": -0.1}, {"order": "spins opposed in none of the Ni–Ni pairs at 3.06 Å, none at 4.70 Å, none at 5.03 Å and half at 7.56 Å", "energy_meV_per_magnetic_atom": 0.0}, {"order": "parallel spins", "energy_meV_per_magnetic_atom": 0}, {"order": "spins opposed in all of the Ni–Ni pairs at 3.06 Å, all at 4.70 Å, none at 5.03 Å and none at 7.56 Å", "energy_meV_per_magnetic_atom": 3.1}]}, "measured": ["Measured on NiTa2O6 (P42/mnm): ordered moment 1.6 μB (for Ni, 1.5 K, neutron powder diffraction).", "Measured on Ta2NiO6 (P42/mnm): ordered moment 1.93 μB (for Ni, at 2 K, by neutron diffraction, on a powder)."], "ground_state": {"method": "r²SCAN+U", "program": "dft", "energy_above_hull_meV_per_atom": 0}, "notes_on_the_results": {"notes": ["By their coarse meshes of k-points, the list's energies can be several meV off.", "The magnetic order is undecided, since the lowest states are too close to rank with confidence. One of them has opposed spins and no net moment, and the values are for another.", "This is the lowest state found from 12 collinear starts. The list's distances and energies, per Ni, are from rougher runs with fewer k-points, on the structure relaxed from parallel spins. The differences below zero are too small for those runs to tell, and the lowest had no final run. The gap depends on the order: in r²SCAN+U and on the same k-points, another state, with opposed spins and no net moment, has a gap that is 0.09 eV wider. In the rougher runs, an opposed order at +1.6 meV per Ni has a gap in r²SCAN+U that is 0.21 eV wider than parallel spins'. The list leaves out further states, from +1.4 up."]}}